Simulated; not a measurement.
{"material": "amorphous SiO₂/largely crystalline HfO₂ with an oxide layer of 50% Pm and 50% Sm, at 10.9×10¹⁴ cations/cm²", "family": "thinner and thicker dipole layers between amorphous silica and largely crystalline hafnia", "design": {"dopant": "Pm", "codopant": "Sm", "share": 50, "cations": 12}, "added_cations_1e14_per_cm2": {"Pm": 5.44, "Sm": 5.44}, "method": "Learned potentials made this structure. NEP89 quenched the two films, and PET-MAD relaxed them, and then, with every mass set to 25 u, melted the middle of the stack at 5000 K, held it at 3200 K for 4.5 ps, cooled it to 1400 K in 9 ps and then to 100 K, and relaxed it. r²SCAN in our DFT code at 500 eV (PAW, Γ point, dipole correction) then relaxed it for up to 12 steps, towards 0.12 eV/Å. Atoms tagged 0 stayed where the potentials put them, and those tagged 2 moved as one body. The undoped stacks' and crystalline oxides' values were calculated beforehand in our DFT code, with the same PAW files. A threshold shift is the vacuum step of a blank, which is the same stack with a layer of HfO₂, less this stack's. The learned potential is poor for open 4f shells, so it melted La in place of Pm, and only the DFT relaxation tells the two apart. There Pm is trivalent, with its 4f electrons held in the core, so their levels are left out of the gap. The learned potential is poor for open 4f shells, so it melted Y in place of Sm, and only the DFT relaxation tells the two apart. There Sm is trivalent, with its 4f electrons held in the core, so their levels are left out of the gap. The blank's layer has as many cations as this one. What HSE06 adds to the blank is taken from a blank with eight. No cell was tested for whether bonds still join the silica to the hafnia.", "check_against_measurements": "At this dose the method failed its check. With La, Al and Y, mean shifts from the blank were 0.37 V off, where predicting no shift gives 0.29, though the three came out in the measured order. From the stack with no layer, which wasn't the check's zero, they were 0.20 V off. The measured values were interpolated or scaled from other doses, and the other elements and quantities are unchecked at this one. No measured shift was compared for Pm. No measured shift was compared for Sm.", "limits": "There is no silicon channel, gate metal or fixed charge, and the layer was put at the interface by hand. The potentials have no explicit long-range electrostatics. PET-MAD's energies favour large dipoles more than r²SCAN's do, so it probably exaggerates differences between layers. The slab's free faces can set its gap. The melt's height is fixed by an assumed volume for each oxide, which the added thickness mostly repeats.", "note": "This is one small glass. Its step scatters from glass to glass by 0.6 to 1.2 V, depending on the layer, so only the mean of many is a prediction. A state's shares are as our DFT code divides it among the atoms, and another division would give other shares.", "caution": "Some of these results are doubtful; see the notes after them.", "zero_of_the_shifts": "The blank only adds HfO₂ to HfO₂, which should shift nothing, yet its vacuum step lies 0.41 ± 0.05 V from that of the stack with no layer, for an unknown cause. So the zero of these shifts is unsure by about that much, and those from the blank were mostly more negative than the measured ones.", "threshold_shift_of_all_cells_V": {"mean": -0.766, "standard_error": 0.071, "cells": 128, "mean_from_the_stack_with_no_layer": -0.356}, "r2SCAN": {"vacuum_step_hafnia_less_silica_eV": -1.666, "slab_gap_eV": 3.929, "highest_filled_state_shares": {"O": 0.94, "Si": 0.0, "Hf": 0.03, "Pm": 0.0, "Sm": 0.02}, "lowest_empty_state_shares": {"O": 0.39, "Si": 0.0, "Hf": 0.59, "Pm": 0.01, "Sm": 0.01}, "threshold_shift_V": 0.01, "largest_force_left_eV_per_angstrom": 0.838, "dopants": {"Pm": {"effective_coordination_number": 5.35, "oxygen_bond_angstrom": 2.368, "share_of_its_oxygens_on_Si": 0.44, "share_of_its_oxygens_on_Hf": 0.48}, "Sm": {"effective_coordination_number": 5.8, "oxygen_bond_angstrom": 2.359, "share_of_its_oxygens_on_Si": 0.27, "share_of_its_oxygens_on_Hf": 0.65}}, "Si_O_Si_bridges": 40, "oxygens_on_one_Si": 16, "O_O_bonds": 0}, "structure_from_the_learned_potentials": {"cell_angstrom": [10.5, 10.5, 31.0], "elements": "O Si O O Si O O O O O O O Si Si O O Si Si O O Si O O O O O O Si Si O Si Si O Si Si Si O Si O O O Si Si O O O O O Si Si O O Si Si O O O O O O Si O O O O Si O O O O Si O O O O Hf O O Hf O O O O O O O Hf O O O O O O Hf O O O O Hf O O O Hf Hf O O Hf Hf O O O O O O O O Hf O Hf O Hf Hf O Hf O Hf O Hf O Hf Hf O Hf O O Hf O Hf Hf O O Hf O Hf O Pm O O O Pm O O O Sm O Pm Pm Sm Sm O Pm O Sm O O O O Sm Sm Pm O O O O", "tags": "111010100010011100000100100111111011000101011111000100100001010010110010122222112211112221212122112212111122211111121222122221212111212122211211111111111111111111111111111111", "positions_angstrom": [[1.701, 3.014, 9.565], [1.948, 8.099, 12.328], [10.366, 1.709, 10.953], [10.174, 3.996, 5.394], [4.398, 0.943, 10.577], [6.128, 1.006, 5.871], [5.951, 1.376, 10.531], [4.032, 7.667, 8.495], [0.287, 7.834, 7.709], [8.171, 8.088, 8.059], [2.126, 6.566, 12.696], [9.475, 1.37, 5.785], [5.433, 10.312, 6.766], [3.288, 3.357, 9.427], [9.786, 8.567, 10.034], [8.841, 10.329, 11.768], [9.619, 8.668, 8.459], [2.504, 10.096, 7.027], [2.319, 4.42, 5.772], [2.261, 8.677, 6.225], [0.765, 8.012, 6.165], [7.002, 6.802, 10.229], [1.303, 0.606, 6.654], [10.314, 9.224, 5.554], [0.385, 8.725, 12.323], [5.412, 8.695, 6.448], [7.575, 3.194, 5.695], [2.635, 1.837, 16.15], [3.104, 6.36, 16.151], [6.427, 3.824, 13.751], [7.349, 6.546, 11.833], [8.768, 1.308, 11.072], [10.059, 4.211, 10.061], [4.936, 7.294, 7.191], [7.885, 3.726, 13.0], [0.61, 3.181, 10.725], [6.409, 2.52, 7.998], [6.594, 1.3, 9.059], [6.242, 6.45, 7.638], [3.862, 4.155, 10.686], [8.523, 5.543, 8.617], [9.447, 8.822, 11.587], [10.264, 0.127, 6.438], [8.154, 1.248, 9.578], [1.289, 3.416, 12.166], [1.777, 7.085, 15.644], [8.079, 5.085, 12.115], [6.172, 6.647, 12.945], [9.132, 2.937, 6.102], [0.816, 5.0, 6.026], [6.099, 10.469, 8.249], [4.396, 9.828, 10.31], [6.217, 2.586, 6.372], [9.75, 4.507, 8.491], [2.486, 8.23, 10.761], [9.269, 3.171, 7.706], [0.504, 5.069, 7.624], [4.152, 6.164, 6.314], [0.719, 6.55, 5.461], [8.449, 7.723, 12.187], [3.755, 4.588, 6.545], [3.157, 2.012, 14.634], [2.544, 9.824, 8.619], [3.454, 4.271, 8.109], [2.489, 9.179, 13.441], [7.463, 6.754, 8.631], [3.852, 1.817, 9.294], [8.067, 2.401, 12.043], [3.888, 0.28, 6.625], [4.923, 3.544, 6.046], [3.394, 8.8, 9.546], [9.679, 10.195, 7.901], [7.966, 6.363, 19.349], [2.709, 2.444, 23.586], [10.483, 2.436, 23.781], [4.113, 7.685, 24.076], [2.741, 0.687, 25.537], [7.993, 0.688, 25.538], [8.424, 5.908, 21.305], [1.312, 1.106, 21.602], [10.477, 5.932, 23.786], [7.987, 4.187, 25.552], [1.332, 3.709, 21.585], [8.122, 2.582, 20.49], [6.641, 8.234, 20.932], [1.56, 8.56, 18.102], [9.36, 4.183, 24.077], [2.737, 4.184, 25.547], [0.302, 0.681, 25.596], [9.892, 5.038, 17.672], [2.7, 5.93, 23.589], [7.236, 7.876, 16.92], [7.95, 5.93, 23.591], [4.852, 5.807, 21.322], [7.96, 2.446, 23.591], [10.484, 9.431, 23.778], [4.243, 0.886, 21.913], [4.477, 7.64, 22.067], [1.451, 2.435, 25.169], [7.99, 7.683, 25.542], [1.118, 7.659, 22.255], [5.548, 7.69, 25.606], [4.987, 9.483, 21.308], [9.535, 1.873, 15.268], [3.927, 2.442, 17.057], [9.297, 0.647, 22.001], [4.113, 4.187, 24.076], [6.702, 2.438, 25.174], [5.229, 9.435, 23.785], [6.319, 4.17, 16.811], [0.077, 2.371, 19.389], [9.378, 4.276, 22.014], [2.895, 6.135, 20.547], [4.217, 3.974, 21.941], [6.673, 0.329, 21.329], [0.298, 7.684, 25.601], [4.551, 0.869, 18.44], [5.553, 0.687, 25.599], [9.365, 7.681, 24.074], [5.546, 4.187, 25.605], [8.374, 9.515, 21.122], [4.119, 0.688, 24.073], [2.738, 7.683, 25.544], [6.697, 5.936, 25.177], [5.234, 2.439, 23.784], [10.144, 2.422, 21.332], [5.226, 5.938, 23.79], [1.364, 9.504, 21.727], [2.707, 9.434, 23.588], [1.325, 5.804, 21.683], [6.631, 7.795, 18.848], [0.46, 0.64, 14.624], [1.45, 9.431, 25.169], [6.643, 4.801, 21.263], [7.959, 9.434, 23.589], [2.86, 2.387, 21.135], [0.296, 4.182, 25.603], [9.37, 0.683, 24.071], [6.7, 9.435, 25.171], [2.986, 9.168, 20.692], [5.182, 6.293, 19.332], [1.446, 5.931, 25.173], [10.435, 9.494, 20.24], [6.442, 2.349, 21.394], [5.937, 0.621, 17.007], [1.72, 0.899, 12.747], [8.986, 7.73, 21.951], [10.068, 9.584, 16.854], [2.616, 0.287, 16.73], [3.246, 4.661, 12.742], [5.023, 9.388, 19.151], [2.796, 1.032, 19.377], [3.919, 5.381, 15.109], [1.18, 3.978, 18.302], [1.238, 2.54, 16.602], [8.223, 3.669, 18.301], [10.004, 7.378, 18.283], [0.843, 0.262, 18.546], [7.919, 10.106, 16.856], [8.969, 3.493, 14.226], [6.15, 6.15, 15.208], [8.933, 1.808, 17.165], [1.432, 9.212, 15.618], [3.008, 3.592, 19.497], [5.473, 2.309, 19.574], [2.723, 5.486, 17.526], [3.749, 1.354, 11.964], [3.268, 7.713, 18.943], [4.541, 4.328, 18.204], [5.765, 2.17, 15.241], [4.3, 7.328, 16.753], [8.066, 9.301, 19.064], [7.879, 0.862, 14.954], [10.4, 5.974, 20.292]]}, "structure_after_r2SCAN": {"cell_angstrom": [10.5, 10.5, 31.0], "elements": "O Si O O Si O O O O O O O Si Si O O Si Si O O Si O O O O O O Si Si O Si Si O Si Si Si O Si O O O Si Si O O O O O Si Si O O Si Si O O O O O O Si O O O O Si O O O O Si O O O O Hf O O Hf O O O O O O O Hf O O O O O O Hf O O O O Hf O O O Hf Hf O O Hf Hf O O O O O O O O Hf O Hf O Hf Hf O Hf O Hf O Hf O Hf Hf O Hf O O Hf O Hf Hf O O Hf O Hf O Pm O O O Pm O O O Sm O Pm Pm Sm Sm O Pm O Sm O O O O Sm Sm Pm O O O O", "tags": "111010100010011100000100100111111011000101011111000100100001010010110010122222112211112221212122112212111122211111121222122221212111212122211211111111111111111111111111111111", "positions_angstrom": [[1.674, 2.943, 9.421], [1.905, 8.076, 12.188], [10.39, 1.545, 10.776], [10.174, 3.996, 5.394], [4.446, 0.913, 10.653], [6.128, 1.006, 5.871], [5.991, 1.355, 10.547], [4.032, 7.667, 8.495], [0.287, 7.834, 7.709], [8.171, 8.088, 8.059], [2.083, 6.557, 12.6], [9.475, 1.37, 5.785], [5.433, 10.312, 6.766], [3.268, 3.313, 9.392], [9.822, 8.507, 10.032], [8.779, 10.234, 11.69], [9.619, 8.668, 8.459], [2.504, 10.096, 7.027], [2.319, 4.42, 5.772], [2.261, 8.677, 6.225], [0.765, 8.012, 6.165], [6.948, 6.812, 10.19], [1.303, 0.606, 6.654], [10.314, 9.224, 5.554], [0.277, 8.574, 12.391], [5.412, 8.695, 6.448], [7.575, 3.194, 5.695], [1.998, 1.801, 15.719], [3.13, 6.125, 15.755], [6.19, 3.666, 13.388], [7.274, 6.485, 11.772], [8.785, 1.198, 10.98], [10.035, 4.154, 10.042], [4.936, 7.294, 7.191], [7.724, 3.63, 12.843], [0.571, 3.05, 10.57], [6.409, 2.52, 7.998], [6.594, 1.3, 9.059], [6.242, 6.45, 7.638], [3.789, 4.114, 10.655], [8.523, 5.543, 8.617], [9.385, 8.729, 11.563], [10.264, 0.127, 6.438], [8.16, 1.205, 9.5], [1.209, 3.278, 12.016], [2.136, 7.317, 15.396], [7.972, 5.003, 11.995], [6.091, 6.596, 12.845], [9.132, 2.937, 6.102], [0.816, 5.0, 6.026], [6.099, 10.469, 8.249], [4.366, 9.797, 10.356], [6.217, 2.586, 6.372], [9.75, 4.507, 8.491], [2.379, 8.185, 10.626], [9.269, 3.171, 7.706], [0.504, 5.069, 7.624], [4.152, 6.164, 6.314], [0.719, 6.55, 5.461], [8.398, 7.627, 12.162], [3.755, 4.588, 6.545], [2.588, 2.092, 14.245], [2.544, 9.824, 8.619], [3.454, 4.271, 8.109], [2.438, 9.264, 13.151], [7.463, 6.754, 8.631], [3.847, 1.77, 9.377], [8.184, 2.332, 11.956], [3.888, 0.28, 6.625], [4.923, 3.544, 6.046], [3.385, 8.792, 9.526], [9.679, 10.195, 7.901], [6.885, 5.918, 18.725], [1.67, 2.186, 23.012], [9.445, 2.178, 23.207], [3.074, 7.428, 23.503], [1.703, 0.429, 24.964], [6.954, 0.43, 24.964], [7.309, 5.634, 20.72], [0.342, 0.862, 20.934], [9.438, 5.674, 23.212], [6.948, 3.929, 24.978], [0.411, 3.507, 21.001], [7.298, 2.384, 19.842], [5.68, 8.001, 20.293], [0.486, 8.318, 17.448], [8.321, 3.925, 23.503], [1.698, 3.926, 24.973], [-0.736, 0.423, 25.022], [9.292, 5.055, 17.127], [1.662, 5.672, 23.015], [6.985, 7.449, 16.421], [6.912, 5.672, 23.017], [3.628, 5.512, 20.739], [6.921, 2.188, 23.017], [9.445, 9.173, 23.204], [3.238, 0.596, 21.357], [3.448, 7.386, 21.464], [0.412, 2.177, 24.595], [6.951, 7.426, 24.968], [0.098, 7.436, 21.735], [4.51, 7.432, 25.032], [4.023, 9.226, 20.703], [9.033, 1.623, 14.879], [3.279, 2.368, 16.616], [8.33, 0.416, 21.419], [3.074, 3.929, 23.502], [5.663, 2.18, 24.6], [4.191, 9.177, 23.211], [5.962, 3.727, 16.314], [-0.708, 2.409, 18.884], [8.391, 4.069, 21.452], [1.678, 5.916, 19.887], [3.144, 3.697, 21.492], [5.725, 0.066, 20.781], [-0.74, 7.426, 25.027], [3.711, 0.616, 17.796], [4.514, 0.429, 25.025], [8.326, 7.424, 23.5], [4.507, 3.929, 25.031], [7.387, 9.26, 20.543], [3.08, 0.431, 23.499], [1.699, 7.425, 24.97], [5.658, 5.678, 24.603], [4.196, 2.181, 23.21], [9.244, 2.219, 20.797], [4.188, 5.68, 23.216], [0.365, 9.257, 21.121], [1.669, 9.176, 23.014], [0.15, 5.581, 21.126], [5.711, 7.477, 18.215], [0.107, 0.658, 14.113], [0.411, 9.173, 24.595], [5.515, 4.436, 20.647], [6.921, 9.176, 23.015], [1.973, 2.144, 20.594], [-0.743, 3.924, 25.029], [8.331, 0.425, 23.497], [5.661, 9.177, 24.597], [1.98, 8.972, 20.075], [4.19, 6.163, 18.951], [0.407, 5.673, 24.599], [9.438, 9.22, 19.656], [5.637, 2.101, 20.776], [5.157, 0.469, 16.4], [1.656, 0.891, 12.527], [7.931, 7.447, 21.382], [9.325, 9.622, 16.101], [1.998, 0.211, 16.224], [3.017, 4.573, 12.596], [4.075, 9.154, 18.532], [1.949, 0.978, 18.775], [3.841, 5.144, 14.668], [0.671, 4.036, 17.919], [0.595, 2.46, 16.199], [7.816, 3.443, 17.728], [8.982, 7.26, 17.813], [-0.139, 0.237, 17.967], [7.106, 9.813, 16.136], [8.656, 3.491, 14.198], [6.115, 5.752, 14.925], [8.465, 1.428, 16.788], [0.777, 9.053, 15.091], [2.497, 3.527, 19.14], [4.693, 1.944, 19.034], [2.411, 5.223, 16.922], [3.867, 1.299, 12.084], [2.284, 7.54, 18.315], [4.233, 4.048, 17.872], [5.161, 2.038, 14.685], [4.48, 6.784, 16.46], [7.123, 9.037, 18.462], [7.239, 0.886, 14.441], [9.24, 5.778, 19.767]]}, "notes_on_the_results": {"known_limit": "Where our DFT code holds a lanthanide's 4f shell in the core, it uses pslibrary's PAW files with an added f projector. That projector was set by agreement with VASP, so a repeat in VASP isn't wholly independent. "}, "run_times": ["melt and quench of 2 cells with the learned potential PET-MAD, 64 runs (174 atoms): 3,325 to 5,804 s each on 4 vCPUs (AMD EPYC, Intel Xeon).", "r²SCAN relaxation in our DFT code, 128 runs (174 atoms): 193 to 1,130 s each on 16 vCPUs (AMD EPYC, Intel Xeon).", "HSE06 single point in our DFT code, 4 runs (174 atoms): 570 to 1,102 s each on 16 vCPUs (AMD EPYC, Intel Xeon)."]}